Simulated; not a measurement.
{"formula": "RaSrMnWO6", "space_group": "F-43m", "property": "relaxed structure and formation energy", "method": {"name": "r²SCAN+U (U = 1.7 eV on Mn and 3 eV on W)", "program": "dft", "known_error": "On oxides and halides with a U in our tests, it missed measured formation enthalpies by 0.03 eV per atom and volumes by 1% on average."}, "notes": ["DFT took every step of the relaxation. No distortion of lower symmetry was looked for, except any that an order of spins or orbitals brings, so the crystal may be unstable against one.", "The values with spin–orbit coupling rest on a further run, with no atom moved and the spins started along c. All the others leave it out.", "The hull is built from a list of measured and predicted phases of these elements, in the same method. Most of those were relaxed by a learned potential and then loosely by DFT, which in a few left the potential's cell as it was.", "The energies of the metals with a U, and of O₂, F₂ and Cl₂, each have a shift that is fitted to measured formation enthalpies.", "The formation energy is relative to bcc Ra, fcc Sr (ferromagnetic in r²SCAN, unlike the real metal; the moments lower that metal by about 8 meV per Sr atom), Mn's fitted energy, W's fitted energy and O₂'s fitted energy.", "Our list of phases has no other structure of this formula, so none was compared.", "Nearly all the compounds of Ra from which the hull is built are copies of like elements' compounds, so a missing competing phase is likelier than usual.", "Radium has no stable isotope, so this crystal is radioactive.", "Its gap is called direct or indirect in the zone of the magnetic cell, which is twice as large as the crystal's primitive cell and folds its bands.", "The formation energy isn't corrected for spin–orbit coupling.", "In our tests on oxides of divalent Mn or Ni, the gap in r²SCAN with a U was mostly too narrow, by up to 1.8 eV.", "r²SCAN+U can choose the wrong magnetic order, or give one to a crystal that really has none."], "structure": {"cell": {"a": 8.204}, "sites": [["Ra", "4a", 0, 0, 0], ["Sr", "4b", 0.5, 0.5, 0.5], ["Mn", "4c", 0.25, 0.25, 0.25], ["W", "4d", 0.75, 0.75, 0.75], ["O", "24g", 0.5152, 0.25, 0.25]], "relaxed_in": "r²SCAN+U (U = 1.7 eV on Mn and 3 eV on W)", "before_relaxation": {"source": "a guess, made by putting other elements into another crystal's structure, with its cell estimated from like compounds, by learned potentials and a fit to DFT's volumes", "space_group": "F-43m", "cell": {"a": 8.178}, "sites": [["Ra", "4a", 0, 0, 0], ["Sr", "4b", 0.5, 0.5, 0.5], ["Mn", "4c", 0.25, 0.25, 0.25], ["W", "4d", 0.75, 0.75, 0.75], ["O", "24g", 0.513, 0.25, 0.25]]}}, "values": {"formation_energy_eV_per_atom": -2.719, "energy_above_hull_meV_per_atom": 29, "band_gap_eV": 2.38, "gap_is_direct": true, "least_direct_gap_eV": 2.38, "density_g_per_cm3": 7.8, "volume_Å3_per_atom": 13.8, "magnetic_order": "antiferromagnetic", "kind_of_order_is_decided_in_this_method": true, "net_moment_μB_per_formula_unit": 0.0, "band_gap_with_spin_orbit_eV": 2.35, "dimensions_of_bonding": 3, "is_polar": false, "nearest_neighbours_Å": {"W–O": 1.93, "Mn–O": 2.18, "Ra–O": 2.9, "Sr–O": 2.9}, "neighbours": {"Ra": "12 O at 2.90 Å [RaO₁₂ cuboctahedron]", "Sr": "12 O at 2.90 Å [SrO₁₂ cuboctahedron]", "Mn": "6 O at 2.18 Å [MnO₆ octahedron]", "W": "6 O at 1.93 Å [WO₆ octahedron]", "O": "1 W at 1.93 Å, 1 Mn at 2.18 Å (W–O–Mn 180°), 2 Sr at 2.90 Å and 2 Ra at 2.90 Å"}, "shortest_distances_of_other_pairs_Å": {"Ra–Mn": 3.55, "Ra–W": 3.55, "Sr–Mn": 3.55, "Sr–W": 3.55}, "lowest_mixture_of_other_formulas": [{"formula": "Ra2MnWO6", "space_group": "Fm-3m", "share_of_atoms": 0.5, "formation_energy_eV_per_atom": -2.709, "structure_is_by_analogy": true}, {"formula": "Sr2MnWO6", "space_group": "P2_1/c", "share_of_atoms": 0.5, "formation_energy_eV_per_atom": -2.785, "structure_is_from": "the Materials Project"}], "energy_above_that_mixture_meV_per_atom": 29}, "notes_on_the_results": {"notes": ["Through its 12 O, Ra shares faces with 6 Sr, 4 Mn and 4 W, and corners with 12 Ra. Through its 12 O, Sr shares faces with 6 Ra, 4 Mn and 4 W, and corners with 12 Sr. Through its 6 O, Mn shares faces with 4 Ra and 4 Sr, and corners with 6 W. Through its 6 O, W shares faces with 4 Ra and 4 Sr, and corners with 6 Mn.", "The relaxed crystal is itself among the listed phases, one built by analogy with a form of BaSrMnWO₆.", "Occupations of the d shells' natural orbitals, out of 1 for each spin, with U = 1.7 eV on Mn and 3 eV on W: Mn, majority 0.99 × 5 and minority 0.09 × 2, 0.03 × 3; W, 0.40 × 2, 0.35 × 3 in both spins."]}, "run_times": {"relaxation_and_ground_state": ["r²SCAN+U single point, 6 runs (spin-polarised): from 14 s (10 atoms, 4×4×4 k-mesh, light settings) to 69 s (10 atoms, 8×8×8 k-mesh) on 4 vCPUs (Intel Xeon), summing to 3.9 min.", "r²SCAN+U single point (20 atoms, 256 k-points, spin-polarised): 34 s on 16 vCPUs (Intel Xeon).", "r²SCAN+U relaxation (10 atoms, 4×4×4 k-mesh, spin-polarised, 5 steps): 60 s on 4 vCPUs (Intel Xeon).", "r²SCAN+U single point with band energies, 2 runs (20 atoms, 256 k-points, spin-polarised): 60 s (bands at 28 k-points) and 73 s (bands at 39 k-points) on 16 vCPUs (Intel Xeon).", "r²SCAN+U single point with band energies (20 atoms, 25 k-points, bands at 8 k-points, spin-polarised): 53 s on 4 vCPUs (Intel Xeon).", "r²SCAN+U+SOC single point with band energies (20 atoms, 25 k-points, bands at 8 k-points): 97 s on 16 vCPUs (Intel Xeon).", "Together these used 93 vCPU-minutes."]}}